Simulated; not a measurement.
{"formula": "GdLuS3", "space_group": "Cmcm", "property": "Mössbauer parameters", "of": {"nucleus": "155Gd"}, "method": {"name": "r²SCAN", "program": "dft", "known_error": "In our tests its isomer shifts missed 17 measured ones by 0.02 mm/s on average, of a range of 0.7."}, "notes": ["The parameters are for atoms at rest. Velocities are for the γ ray of 86.5 keV. The coupling is eQVzz, for the ground level's tabulated quadrupole moment Q of +1270 mb (Stone, IAEA, INDC(NDS)-0833, 2021).", "The isomer shift is against a source in SmPd₃, from the density at the nucleus by a straight line that is fitted to the measured shifts of 17 sites. Thirteen of those sites are in closely related silicides, and none is in an oxide. In our tests on three metals, Vzz was 0.4 to 1.6 times the measured one.", "Spin–orbit coupling is left out, which can move the gradients at and beside Gd and Lu. In our tests it moved some heavy elements' by next to nothing, and Bi's in Bi₂Se₃ by over half.", "The gradients are those of the magnetic state, whose order, uneven filling of the orbitals or slight distortion can give a site a gradient or an asymmetry that the structure's symmetry forbids.", "Where the asymmetry is near 1, the signs and Vzz's axis say little.", "The remaining notes are on the crystal's structure and ground state.", "r²SCAN can choose the wrong magnetic order, or give one to a crystal that really has none."], "caution": "The crystal's structure or ground state is in some doubt; see the notes after the results.", "structure": {"cell": {"a": 3.8, "b": 12.446, "c": 9.416}, "sites": [["Gd", "4c", 0, 0.2516, 0.25], ["Lu", "4a", 0, 0, 0], ["S", "4c", 0, 0.9086, 0.25], ["S", "8f", 0, 0.3571, 0.5666]], "relaxed_in": "r²SCAN", "starting_structure": "a guess, made by putting other elements into another crystal's structure, and relaxing or resizing it with learned potentials"}, "values": {"sites": {"Gd": {"isomer_shift_mm_per_s": 0.59, "quadrupole_coupling_mm_per_s": -4.67, "Vzz_1e21_V_per_m2": -10.6, "asymmetry": 0.93, "Vzz_axis": "along a"}}}, "ground_state": {"method": "r²SCAN", "program": "dft", "energy_above_hull_meV_per_atom": 6, "magnetic_order": "ferromagnetic", "kind_of_order_is_decided_in_this_method": false}, "notes_on_the_results": {"notes": ["No hyperfine field is given, since in our tests at Eu and Gd its contact part was 3 to 8 times the whole measured field.", "The remaining notes are on the crystal's structure and ground state.", "The crystal lies 6 meV per atom above another structure of this formula, one built by analogy with a form of SmLuSe₃, in space group P2_1/m.", "The magnetic order is undecided, since the lowest states are too close to rank with confidence.", "The gap depends on the order: in r²SCAN and on the same k-points, another state, with opposed spins and no net moment, has a gap that is 0.09 eV wider.", "At its size, the gap in r²SCAN is typically 20 to 40% too narrow, by our tests, and can be under half the real one."]}, "run_times": {"this_property": ["r²SCAN single point with electric field gradients (10 atoms, 160 k-points, spin-polarised): 80 s on 4 vCPUs (Intel Xeon)."]}}